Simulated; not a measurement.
{"formula": "Ba4AgAuO6", "space_group": "Cmcm", "property": "lattice thermal conductivity", "of": {"temperature_K": 600}, "method": {"name": "the phonons' Boltzmann equation with three-phonon, four-phonon and isotope scattering, and wave-like tunnelling between branches, on forces from r²SCAN", "program": "The DFT code, phono3py 4.13 and FourPhonon 1.3, with our own scripts for the force constants", "known_error": "In our test of r²SCAN near 300 K on 7 crystals with such strongly damped phonons, it was typically a factor of 1.4 from the measured value, and mostly too low."}, "notes": ["The conductivity is a mean over directions, for the perfect lattice as it is at 0 K, whether or not that survives to this temperature.", "The force constants were fitted to the forces in 58 randomly displaced supercells, with Born charges found by perturbation theory with r²SCAN.", "The strongest bonds set the cubic forces' share, which says little of a loosely held atom.", "The carriers' medians are weighted by the heat that each mode carries, and that of the free path needn't be the product of the other two. These medians follow whichever modes still carry the heat, so more scattering can raise them.", "Branches are counted from the lowest at each wavevector.", "The phonons' mesh has 270 wavevectors, and a listed mode's share of the heat is that of all its equivalent wavevectors together. The modes nearest Γ also stand for the longer waves that the mesh misses, so their shares, and those of the lowest frequencies, depend on the mesh. The four-phonon rates are sampled at random, so the lifetime and share of a mode that is scattered mostly that way can be far off.", "Tunnelling between branches is in the conductivity, and is left out of the shares of the heat and of the medians.", "The grains' walls are taken to scatter every phonon. The values by axis within one grain have the bulk crystal's tunnelling.", "An element's sites are numbered in the order in which the structure lists them.", "Wavevectors q are in the reciprocal axes of the conventional cell.", "The values leave out spin–orbit coupling.", "The remaining notes are on the crystal's structure and ground state.", "r²SCAN puts Cu's and Ag's filled d levels too high, so such a compound's gap is typically 0.8 to 1.5 eV too narrow, and can close."], "caution": "Some of these results are doubtful; see the notes after them.", "structure": {"cell": {"a": 13.258, "b": 5.807, "c": 11.431}, "sites": [["Ag", "4c", 0, 0.4052, 0.25], ["Ba", "8e", 0.3536, 0, 0], ["Ba", "8g", 0.1457, 0.9338, 0.25], ["Au", "4a", 0, 0, 0], ["O", "8e", 0.1538, 0, 0], ["O", "8f", 0, 0.27, 0.6089], ["O", "8g", 0.1598, 0.4022, 0.25]], "relaxed_in": "r²SCAN", "starting_structure": "a measured one from the Crystallography Open Database"}, "values": {"conductivity_W_per_m_K": 1.5, "conductivity_by_axis_W_per_m_K": {"a": 1.7, "b": 1.4, "c": 1.3}, "isotopically_pure_conductivity_W_per_m_K": 1.5, "conductivity_in_100_nm_grains_W_per_m_K": 1.2, "conductivity_by_axis_within_one_100_nm_grain_W_per_m_K": {"a": 1.4, "b": 1.2, "c": 1.1}, "frequency_below_which_heat_is_carried_in_100_nm_grains_cm-1": {"50%": 47, "90%": 207}, "percent_of_heat_by_the_lowest_three_branches_in_100_nm_grains": 57, "lattice_thermal_diffusivity_mm2_per_s": 0.67, "isochoric_heat_capacity_MJ_per_m3_K": 2.18, "heat_carriers": {"median_free_path_nm": 15, "median_speed_km_per_s": 2.1, "median_lifetime_ps": 5.7, "percent_of_heat_capacity_that_carries_half_the_heat": 0.55}, "frequency_below_which_heat_is_carried_cm-1": {"50%": 43, "90%": 142}, "percent_of_heat_by_frequency_cm-1": {"0 to 50": 64, "50 to 100": 20, "100 to 150": 7, "150 to 200": 1, "200 to 250": 2, "250 to 300": 1, "300 to 350": 2, "over 350": 3}, "percent_of_heat_by_branch": {"1": 22, "2": 24, "3": 19, "4": 6, "5": 6, "6": 1, "7 to 72": 22}, "modes_that_carry_the_most_heat": [{"branch": 2, "at": "q = (1/3, 0, 0)", "equivalent_wavevectors": 2, "frequency_cm-1": 18, "speed_km_per_s": 2.2, "lifetime_ps": 47, "percent_of_heat": 3.5}, {"branch": 3, "at": "q = (1/3, 0, 1/5)", "equivalent_wavevectors": 4, "frequency_cm-1": 47, "speed_km_per_s": 4.5, "lifetime_ps": 7.3, "percent_of_heat": 3.4}, {"branch": 3, "at": "q = (1/3, 0, 0)", "equivalent_wavevectors": 2, "frequency_cm-1": 43, "speed_km_per_s": 4.9, "lifetime_ps": 8.6, "percent_of_heat": 3.2}, {"branch": 1, "at": "q = (0, 0, 1/5)", "equivalent_wavevectors": 2, "frequency_cm-1": 12, "speed_km_per_s": 2.1, "lifetime_ps": 65, "percent_of_heat": 2.8}, {"branch": 1, "at": "q = (0, 1/9, 0)", "equivalent_wavevectors": 2, "frequency_cm-1": 14, "speed_km_per_s": 2.1, "lifetime_ps": 56, "percent_of_heat": 2.8}, {"branch": 2, "at": "q = (0, 1/9, 1/5)", "equivalent_wavevectors": 4, "frequency_cm-1": 19, "speed_km_per_s": 2.2, "lifetime_ps": 30, "percent_of_heat": 2.6}, {"branch": 1, "at": "q = (1/3, 0, 1/5)", "equivalent_wavevectors": 4, "frequency_cm-1": 23, "speed_km_per_s": 2.3, "lifetime_ps": 22, "percent_of_heat": 2.6}, {"branch": 3, "at": "q = (1/3, 1/9, 0)", "equivalent_wavevectors": 4, "frequency_cm-1": 48, "speed_km_per_s": 4.4, "lifetime_ps": 5.8, "percent_of_heat": 2.6}], "heat_capacity_weighted_anharmonic_linewidth_percent_of_frequency": 7.9, "cubic_forces_at_classical_thermal_displacements_percent_of_harmonic": 27, "four_phonon_percent_of_heat_carrying_phonons_scattering": 16, "tunnelling_percent_of_conductivity": 27}, "ground_state": {"method": "r²SCAN", "program": "dft", "energy_above_hull_meV_per_atom": 0, "magnetic_order": "none"}, "notes_on_the_results": {"notes": ["The conductivity would be 18% higher without four-phonon scattering, and unchanged in the relaxation-time approximation.", "Our own correction for the longest sound waves, which phono3py's mesh samples poorly, gives 13% of the conductivity.", "Tunnelling isn't calculated again for the mean values without four-phonon scattering, with one isotope of each element and in grains, but is held at 0.39 W/(m K).", "By the fitted force constants, the lowest optical mode at Γ is 50 cm⁻¹, moving the atoms mostly along b, with 49% of its kinetic energy on Ba (48% on Ba1) and 40% on Au; and the lowest mode of the waves that double the cell, at q = (0, 0, 1/2), is 31 cm⁻¹, moving the atoms mostly along a, with 57% of its kinetic energy on Ba (30% on Ba1 and 27% on Ba2), 22% on Au, 10% on Ag and 10% on O. Under 40 cm⁻¹ the fit can be off by tens of cm⁻¹, and can hide a weak instability.", "At 600 K its phonons are strongly damped. Heat then also shifts their frequencies, which is left out, and can change the value by a third or more.", "A separate calculation of its harmonic spectrum, by frozen waves, found no imaginary mode at its own wavevectors."]}, "run_times": {"this_property": ["Drawing of randomly displaced supercells: 2 s on 4 vCPUs (AMD EPYC).", "r²SCAN single point, 60 runs: from 13 s (72 atoms, 3 k-points) to 1.9 min (120 atoms, 4 k-points) on 16 vCPUs (AMD EPYC), summing to 30 min.", "r²SCAN single point, 2 runs (72 atoms, 2 k-points): 17 to 18 s each on 4 vCPUs (AMD EPYC).", "r²SCAN DFPT permittivity and Born charges with their ground state (24 atoms, 40 k-points, further k-points of its own for the field's response): 96 s on 16 vCPUs (Intel Xeon).", "phono3py and FourPhonon, phonon Boltzmann transport with three-phonon scattering and randomly sampled four-phonon processes, after a fit of force constants to given forces (24 atoms, 270 three-phonon q-points): 5.4 min on 16 vCPUs (AMD EPYC).", "Together these used 9.9 vCPU-hours."]}}